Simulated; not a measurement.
{"formula": "Ba2MnSi2O7", "space_group": "C2/c", "property": "magnetic ground state among collinear orders", "method": {"name": "r²SCAN+U (U = 1.7 eV on Mn)", "program": "dft", "known_error": "On oxides and halides with a U in our tests, it told rightly whether a magnet has a net moment or is an antiferromagnet in 158 of 184, missed measured ordered moments by 0.3 μB on average, and gave an order to 10 of 11 that really have none. Its competing phases and elements may have used any of our builds. Put on one zero, their energies agreed within 0.13 meV per atom in nine of ten, but about one magnetic run in fifty ended in another state."}, "notes": ["The moments are spins alone, and a site's is that within a sphere whose radius is about 0.4 of its atom's shortest bond.", "A label such as O2 counts that element's sites, in the structure's order.", "In our tests on oxides of divalent Mn or Ni, the gap in r²SCAN with a U was mostly too narrow, by up to 1.8 eV."], "caution": "Some of these results are doubtful; see the notes after them.", "values": {"magnetic_order": "antiferromagnetic", "kind_of_order_is_decided_in_this_method": true, "net_moment_μB_per_formula_unit": 0.0, "site_moments_μB": {"Mn": [4.05, -4.05], "O2": [0.03, -0.03], "O4": [0.03, -0.03]}, "list_of_orders": [{"order": "spins opposed in all of the Mn–Mn pairs at 4.84 Å and none at 6.69 Å", "energy_meV_per_magnetic_atom": -3.5}, {"order": "spins opposed in all of the Mn–Mn pairs at 4.84 Å and half at 6.69 Å", "energy_meV_per_magnetic_atom": -3.5}, {"order": "the ground state's order (spins opposed in all of the Mn–Mn pairs at 4.84 Å and all at 6.69 Å)", "energy_meV_per_magnetic_atom": -3.4}, {"order": "spins opposed in half of the Mn–Mn pairs at 4.84 Å and half at 6.69 Å", "energy_meV_per_magnetic_atom": -1.8}, {"order": "parallel spins", "energy_meV_per_magnetic_atom": 0}]}, "structure": {"cell": {"a": 8.539, "b": 10.72, "c": 8.626, "beta": 111.48}, "sites": [["Ba", "8f", 0.2255, 0.0419, 0.4739], ["Mn", "4e", 0, 0.7387, 0.25], ["Si", "8f", 0.113, 0.2848, 0.1398], ["O", "4e", 0, 0.3339, 0.25], ["O", "8f", 0.0269, 0.3558, 0.962], ["O", "8f", 0.1113, 0.1348, 0.1329], ["O", "8f", 0.2026, 0.153, 0.7633]], "relaxed_in": "r²SCAN+U (U = 1.7 eV on Mn)", "starting_structure": "a calculated one from the Open Quantum Materials Database"}, "ground_state": {"method": "r²SCAN+U", "program": "dft", "energy_above_hull_meV_per_atom": 7}, "notes_on_the_results": {"notes": ["By their coarse meshes of k-points, the list's energies can be several meV off.", "The crystal lies 7 meV per atom above another structure of this formula, one from OQMD in space group P-42_1m.", "Spins are opposed in all of the Mn–Mn pairs at 4.84 Å and in all at 6.69 Å. The spins form alternating (001) layers, 4.0 Å apart.", "This is the lowest state found from ten collinear starts. The list's distances and energies, per Mn, are from rougher runs with fewer k-points, on the structure relaxed from parallel spins. With the full k-points, and relaxed only where that promised a gain, this state lies 3.4 meV per Mn below parallel spins. Relaxing this order promised next to no gain, so its structure is the one to which the parallel start relaxed. The order that is lowest in the list has no final run to set against this one, so the pattern of the opposed spins is in doubt. The list leaves out further states, from −1.8 up."]}}